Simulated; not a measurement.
{"formula": "Cs2SrCl4", "space_group": "Pbam", "property": "electric field gradients and quadrupole couplings", "method": {"name": "r²SCAN+rVV10", "program": "dft", "known_error": "In our tests on 74 crystals, 83 quadrupole couplings of various elements lay typically 10% from the measured ones, and within 25% four times in five, though small ones can be far off."}, "notes": ["The gradients are for atoms at rest. Vzz is the tensor's principal value of largest size. A coupling is the size of eQVzz/h, for the isotope's tabulated quadrupole moment Q (Stone, IAEA, INDC(NDS)-0833, 2021). A site's number counts its element's sites in the structure's order.", "The remaining notes are on the crystal's structure and ground state.", "The gap of a halide in r²SCAN+rVV10 is typically 25 to 35% too narrow, by our tests."], "caution": "Some of these results are doubtful; see the notes after them.", "structure": {"cell": {"a": 8.53, "b": 13.259, "c": 4.567}, "sites": [["Cs", "4g", 0.07, 0.325, 0], ["Sr", "2b", 0, 0, 0.5], ["Cl", "4g", 0.2029, 0.0549, 0], ["Cl", "4h", 0.1395, 0.8058, 0.5]], "relaxed_in": "r²SCAN+rVV10", "starting_structure": "a calculated one from the Alexandria database"}, "values": {"sites": {"Cs": {"Vzz_1e21_V_per_m2": -7.17, "asymmetry": 0.33, "isotope": "133Cs", "quadrupole_coupling_size_MHz": 0.595, "highest_NQR_line_MHz": 0.126}, "Sr": {"Vzz_1e21_V_per_m2": 4.81, "asymmetry": 0.7, "isotope": "87Sr", "quadrupole_coupling_size_MHz": 35.5, "highest_NQR_line_MHz": 5.68}, "Cl1": {"Vzz_1e21_V_per_m2": 1.76, "asymmetry": 0.9, "Vzz_axis": "along c", "isotope": "35Cl", "quadrupole_coupling_size_MHz": 3.47, "highest_NQR_line_MHz": 1.95}, "Cl2": {"Vzz_1e21_V_per_m2": -1.0, "asymmetry": 0.93, "Vzz_axis": "along c", "isotope": "35Cl", "quadrupole_coupling_size_MHz": 1.98, "highest_NQR_line_MHz": 1.12}}}, "ground_state": {"method": "r²SCAN+rVV10", "program": "dft", "energy_above_hull_meV_per_atom": 33, "magnetic_order": "none"}, "notes_on_the_results": {"notes": ["By Löwdin's projections, Cl1's p orbital along the axis of Vzz holds 1.84 electrons, and the two across it 1.84 each on average; Cl2's p orbital along the axis of Vzz holds 1.82 electrons, and the two across it 1.82 each on average. These counts move charge from anions to cations, so they compare only between sites with like neighbours, and to about 0.03 electron. In our tests an imbalance of under 0.2 electron followed the gradient poorly.", "Where the asymmetry is near 1, Vzz's sign and axis say little."]}, "run_times": {"this_property": ["r²SCAN+rVV10 single point with electric field gradients (14 atoms, 72 k-points): 35 s on 4 vCPUs (Intel Xeon).", "r²SCAN+rVV10 single point (14 atoms, 72 k-points): 50 s on 4 vCPUs (Intel Xeon).", "Together these used 5.7 vCPU-minutes."]}}